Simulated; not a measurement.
{"series": "Core levels of the products of the adsorption of HCOOH on bixbyite In₂O₃(111)", "what_changes": "how the surface is ended", "about": "These values are gathered from the members' own records, and the series may have further members that aren't given here. A pair of members is compared in the methods that have both. The methods disagree on it if two put it in opposite orders, each by more than any stated margin, and it's otherwise too close to tell if one is within that margin. Signs are counted likewise. A percentage is null where the mean size is within the margin. Agreement between methods doesn't show that they're right.", "quantities": [{"quantity": "O 1s binding energy from the clean face's vacuum level, in eV", "methods_and_checks": ["Plane-wave PAW DFT in VASP 6.6.1, as the difference of total energies with and without a core hole, corrected on a surface for the hole's periodic images. Each functional takes the same structure, which r²SCAN+rVV10 in our DFT code relaxed, mostly from a learned potential's proposal. Each element's binding energies are tied to one measured line, so the functionals' agreement on their size shows little, and it's their changes between members that test them. The runs have a frozen core, and on our test molecules r²SCAN's 2p shifts of Al, Si, P and S were on average 6 to 7% larger than all-electron PySCF's, by up to 0.6 eV, and some metals' were off by as large a share or more. A small shift whose initial- and final-state parts nearly cancel can be off by a larger one. A member with unlike atoms of an element gives the sort that its note names. Unless the quantity names an element, that atom can be of another element from one member to the next, as the one that binds comes first. Outside metals each face has its own zero, its vacuum level, so a change of binding energy between faces includes that of their potentials, and spectra wouldn't show it as it stands. Members can differ in their site and coverage, and their own records have the known errors."], "members": [{"member": "bare bixbyite In₂O₃(111)", "note": "1s of O in CHO2, bonded to C, and to In of the surface", "r²SCAN": 537.31, "HSE06": 537.24, "PBEsol": 537.31}, {"member": "fluorinated bixbyite In₂O₃(111), with 3.4 bridging F per nm²", "note": "1s of O in CHO2, bonded to C, and to In of the surface; its sort is unchecked against measurements", "r²SCAN": 537.64, "HSE06": 537.6, "PBEsol": 537.67}, {"member": "hydroxylated bixbyite In₂O₃(111), with 3.4 bridging OH per nm²", "note": "1s of O in CHO2, bonded to C, and to In of the surface", "r²SCAN": 536.58, "HSE06": 536.52, "PBEsol": 536.6}], "agreement": {"margin": 0.1, "all methods": {"on_each_member's_sign": {"agree": 3, "disagree": 0}, "on_each_pair's_order": {"agree": 3, "disagree": 0}}, "HSE06 against r²SCAN": {"on_each_member's_sign": {"agree": 3, "disagree": 0}, "on_each_pair's_order": {"agree": 3, "disagree": 0}, "mean_difference": -0.0567, "mean_absolute_difference_as_percent_of_the_mean_size": 0.0, "mean_absolute_difference_in_changes_between_members_as_percent_of_their_mean_size": 2.8}, "PBEsol against r²SCAN": {"on_each_member's_sign": {"agree": 3, "disagree": 0}, "on_each_pair's_order": {"agree": 3, "disagree": 0}, "mean_difference": 0.0167, "mean_absolute_difference_as_percent_of_the_mean_size": 0.0, "mean_absolute_difference_in_changes_between_members_as_percent_of_their_mean_size": 2.8}}}, {"quantity": "shift from free HCOOH's O bonded to C, in eV", "methods_and_checks": ["Plane-wave PAW DFT in VASP 6.6.1, as the difference of total energies with and without a core hole, corrected on a surface for the hole's periodic images. Each functional takes the same structure, which r²SCAN+rVV10 in our DFT code relaxed, mostly from a learned potential's proposal. Each element's binding energies are tied to one measured line, so the functionals' agreement on their size shows little, and it's their changes between members that test them. The runs have a frozen core, and on our test molecules r²SCAN's 2p shifts of Al, Si, P and S were on average 6 to 7% larger than all-electron PySCF's, by up to 0.6 eV, and some metals' were off by as large a share or more. A small shift whose initial- and final-state parts nearly cancel can be off by a larger one. A member with unlike atoms of an element gives the sort that its note names. Unless the quantity names an element, that atom can be of another element from one member to the next, as the one that binds comes first. Outside metals each face has its own zero, its vacuum level, so a change of binding energy between faces includes that of their potentials, and spectra wouldn't show it as it stands. Members can differ in their site and coverage, and their own records have the known errors."], "members": [{"member": "bare bixbyite In₂O₃(111)", "note": "1s of O in CHO2, bonded to C, and to In of the surface; counted from free HCOOH's O bonded to C", "r²SCAN": -1.57, "HSE06": -1.63, "PBEsol": -1.65}, {"member": "fluorinated bixbyite In₂O₃(111), with 3.4 bridging F per nm²", "note": "1s of O in CHO2, bonded to C, and to In of the surface; counted from free HCOOH's O bonded to C; its sort is unchecked against measurements", "r²SCAN": -1.24, "HSE06": -1.28, "PBEsol": -1.29}, {"member": "hydroxylated bixbyite In₂O₃(111), with 3.4 bridging OH per nm²", "note": "1s of O in CHO2, bonded to C, and to In of the surface; counted from free HCOOH's O bonded to C", "r²SCAN": -2.3, "HSE06": -2.36, "PBEsol": -2.37}], "agreement": {"margin": 0.1, "all methods": {"on_each_member's_sign": {"agree": 3, "disagree": 0}, "on_each_pair's_order": {"agree": 3, "disagree": 0}}, "HSE06 against r²SCAN": {"on_each_member's_sign": {"agree": 3, "disagree": 0}, "on_each_pair's_order": {"agree": 3, "disagree": 0}, "mean_difference": -0.0533, "mean_absolute_difference_as_percent_of_the_mean_size": 3.1, "mean_absolute_difference_in_changes_between_members_as_percent_of_their_mean_size": 1.9}, "PBEsol against r²SCAN": {"on_each_member's_sign": {"agree": 3, "disagree": 0}, "on_each_pair's_order": {"agree": 3, "disagree": 0}, "mean_difference": -0.0667, "mean_absolute_difference_as_percent_of_the_mean_size": 3.9, "mean_absolute_difference_in_changes_between_members_as_percent_of_their_mean_size": 2.8}}}, {"quantity": "C 1s binding energy from the clean face's vacuum level, in eV", "methods_and_checks": ["Plane-wave PAW DFT in VASP 6.6.1, as the difference of total energies with and without a core hole, corrected on a surface for the hole's periodic images. Each functional takes the same structure, which r²SCAN+rVV10 in our DFT code relaxed, mostly from a learned potential's proposal. Each element's binding energies are tied to one measured line, so the functionals' agreement on their size shows little, and it's their changes between members that test them. The runs have a frozen core, and on our test molecules r²SCAN's 2p shifts of Al, Si, P and S were on average 6 to 7% larger than all-electron PySCF's, by up to 0.6 eV, and some metals' were off by as large a share or more. A small shift whose initial- and final-state parts nearly cancel can be off by a larger one. A member with unlike atoms of an element gives the sort that its note names. Unless the quantity names an element, that atom can be of another element from one member to the next, as the one that binds comes first. Outside metals each face has its own zero, its vacuum level, so a change of binding energy between faces includes that of their potentials, and spectra wouldn't show it as it stands. Members can differ in their site and coverage, and their own records have the known errors."], "members": [{"member": "bare bixbyite In₂O₃(111)", "note": "1s of C in CHO2, bonded to H and 2 O; its own record has a doubt. Its energy was slow to settle, probably as electrons drifted into a level that the hole pulls down, so every functional's value may include some or all of that transfer.", "r²SCAN": 293.91, "HSE06": 294.19, "PBEsol": 293.69}, {"member": "fluorinated bixbyite In₂O₃(111), with 3.4 bridging F per nm²", "note": "1s of C in CHO2, bonded to H and 2 O; its own record has a doubt; its sort is unchecked against measurements. Its energy was slow to settle, probably as electrons drifted into a level that the hole pulls down, so every functional's value may include some or all of that transfer.", "r²SCAN": 294.29, "HSE06": 294.56, "PBEsol": 294.08}, {"member": "hydroxylated bixbyite In₂O₃(111), with 3.4 bridging OH per nm²", "note": "1s of C in CHO2, bonded to H and 2 O; its own record has a doubt. Its energy was slow to settle, probably as electrons drifted into a level that the hole pulls down, so every functional's value may include some or all of that transfer.", "r²SCAN": 293.06, "HSE06": 293.39, "PBEsol": 292.84}], "agreement": {"margin": 0.1, "all methods": {"on_each_member's_sign": {"agree": 3, "disagree": 0}, "on_each_pair's_order": {"agree": 3, "disagree": 0}}, "HSE06 against r²SCAN": {"on_each_member's_sign": {"agree": 3, "disagree": 0}, "on_each_pair's_order": {"agree": 3, "disagree": 0}, "mean_difference": 0.293, "mean_absolute_difference_as_percent_of_the_mean_size": 0.1, "mean_absolute_difference_in_changes_between_members_as_percent_of_their_mean_size": 4.9}, "PBEsol against r²SCAN": {"on_each_member's_sign": {"agree": 3, "disagree": 0}, "on_each_pair's_order": {"agree": 3, "disagree": 0}, "mean_difference": -0.217, "mean_absolute_difference_as_percent_of_the_mean_size": 0.1, "mean_absolute_difference_in_changes_between_members_as_percent_of_their_mean_size": 0.8}}}, {"quantity": "shift from free HCOOH's C bonded to H and 2 O, in eV", "methods_and_checks": ["Plane-wave PAW DFT in VASP 6.6.1, as the difference of total energies with and without a core hole, corrected on a surface for the hole's periodic images. Each functional takes the same structure, which r²SCAN+rVV10 in our DFT code relaxed, mostly from a learned potential's proposal. Each element's binding energies are tied to one measured line, so the functionals' agreement on their size shows little, and it's their changes between members that test them. The runs have a frozen core, and on our test molecules r²SCAN's 2p shifts of Al, Si, P and S were on average 6 to 7% larger than all-electron PySCF's, by up to 0.6 eV, and some metals' were off by as large a share or more. A small shift whose initial- and final-state parts nearly cancel can be off by a larger one. A member with unlike atoms of an element gives the sort that its note names. Unless the quantity names an element, that atom can be of another element from one member to the next, as the one that binds comes first. Outside metals each face has its own zero, its vacuum level, so a change of binding energy between faces includes that of their potentials, and spectra wouldn't show it as it stands. Members can differ in their site and coverage, and their own records have the known errors."], "members": [{"member": "bare bixbyite In₂O₃(111)", "note": "1s of C in CHO2, bonded to H and 2 O; counted from free HCOOH's C bonded to H and 2 O; its own record has a doubt. Its energy was slow to settle, probably as electrons drifted into a level that the hole pulls down, so every functional's value may include some or all of that transfer.", "r²SCAN": -1.82, "HSE06": -1.73, "PBEsol": -1.9}, {"member": "fluorinated bixbyite In₂O₃(111), with 3.4 bridging F per nm²", "note": "1s of C in CHO2, bonded to H and 2 O; counted from free HCOOH's C bonded to H and 2 O; its own record has a doubt; its sort is unchecked against measurements. Its energy was slow to settle, probably as electrons drifted into a level that the hole pulls down, so every functional's value may include some or all of that transfer.", "r²SCAN": -1.44, "HSE06": -1.35, "PBEsol": -1.51}, {"member": "hydroxylated bixbyite In₂O₃(111), with 3.4 bridging OH per nm²", "note": "1s of C in CHO2, bonded to H and 2 O; counted from free HCOOH's C bonded to H and 2 O; its own record has a doubt. Its energy was slow to settle, probably as electrons drifted into a level that the hole pulls down, so every functional's value may include some or all of that transfer.", "r²SCAN": -2.67, "HSE06": -2.52, "PBEsol": -2.75}], "agreement": {"margin": 0.1, "all methods": {"on_each_member's_sign": {"agree": 3, "disagree": 0}, "on_each_pair's_order": {"agree": 3, "disagree": 0}}, "HSE06 against r²SCAN": {"on_each_member's_sign": {"agree": 3, "disagree": 0}, "on_each_pair's_order": {"agree": 3, "disagree": 0}, "mean_difference": 0.11, "mean_absolute_difference_as_percent_of_the_mean_size": 5.6, "mean_absolute_difference_in_changes_between_members_as_percent_of_their_mean_size": 4.9}, "PBEsol against r²SCAN": {"on_each_member's_sign": {"agree": 3, "disagree": 0}, "on_each_pair's_order": {"agree": 3, "disagree": 0}, "mean_difference": -0.0767, "mean_absolute_difference_as_percent_of_the_mean_size": 3.9, "mean_absolute_difference_in_changes_between_members_as_percent_of_their_mean_size": 0.8}}}, {"quantity": "shift from the substrate's own line, of a surface atom that the species has changed, in eV", "methods_and_checks": ["Plane-wave PAW DFT in VASP 6.6.1, as the difference of total energies with and without a core hole, corrected on a surface for the hole's periodic images. Each functional takes the same structure, which r²SCAN+rVV10 in our DFT code relaxed, mostly from a learned potential's proposal. Each element's binding energies are tied to one measured line, so the functionals' agreement on their size shows little, and it's their changes between members that test them. The runs have a frozen core, and on our test molecules r²SCAN's 2p shifts of Al, Si, P and S were on average 6 to 7% larger than all-electron PySCF's, by up to 0.6 eV, and some metals' were off by as large a share or more. A small shift whose initial- and final-state parts nearly cancel can be off by a larger one. A member with unlike atoms of an element gives the sort that its note names. Unless the quantity names an element, that atom can be of another element from one member to the next, as the one that binds comes first. Outside metals each face has its own zero, its vacuum level, so a change of binding energy between faces includes that of their potentials, and spectra wouldn't show it as it stands. Members can differ in their site and coverage, and their own records have the known errors."], "members": [{"member": "bare bixbyite In₂O₃(111)", "note": "3d5/2 of surface In bonded to 5 O, and to O of the species", "r²SCAN": 0.2, "HSE06": 0.2, "PBEsol": 0.21}, {"member": "fluorinated bixbyite In₂O₃(111), with 3.4 bridging F per nm²", "note": "3d5/2 of surface In bonded to 5 O, and to O of the species; its sort is unchecked against measurements", "r²SCAN": 0.38, "HSE06": 0.38, "PBEsol": 0.36}, {"member": "hydroxylated bixbyite In₂O₃(111), with 3.4 bridging OH per nm²", "note": "3d5/2 of surface In bonded to 5 O, and to O of the species", "r²SCAN": 0.27, "HSE06": 0.27, "PBEsol": 0.26}], "agreement": {"margin": 0.1, "all methods": {"on_each_member's_sign": {"agree": 3, "disagree": 0}, "on_each_pair's_order": {"agree": 1, "disagree": 0, "too_close_to_tell": 2}}, "HSE06 against r²SCAN": {"on_each_member's_sign": {"agree": 3, "disagree": 0}, "on_each_pair's_order": {"agree": 2, "disagree": 0, "too_close_to_tell": 1}, "mean_difference": 0.0, "mean_absolute_difference_as_percent_of_the_mean_size": 0.0, "mean_absolute_difference_in_changes_between_members_as_percent_of_their_mean_size": 0.0}, "PBEsol against r²SCAN": {"on_each_member's_sign": {"agree": 3, "disagree": 0}, "on_each_pair's_order": {"agree": 1, "disagree": 0, "too_close_to_tell": 2}, "mean_difference": -0.00667, "mean_absolute_difference_as_percent_of_the_mean_size": 4.7, "mean_absolute_difference_in_changes_between_members_as_percent_of_their_mean_size": 16.7}}}]}